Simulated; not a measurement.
{"formula": "Mg2CrWO6", "space_group": "P1", "property": "band gap and magnetic moments under pressure", "method": {"name": "r²SCAN+U (U = 1 eV on Cr and 3 eV on W), from cells of slightly less and more volume with the shape and atoms relaxed, at 0 K", "program": "dft", "known_error": "In our tests of r²SCAN on nine mostly stiff crystals without moments, the gap's dE/d ln V was on average 1.0 eV from the measured one and its dE/dP 7 meV per GPa, though a soft crystal's error per GPa can be many times that, and those tests say nothing of a magnet's slopes."}, "notes": ["The slopes leave out spin–orbit coupling, which can change them.", "The remaining notes are on the crystal's structure and ground state.", "The gap in r²SCAN+U may be too narrow, but a U on Mo or W can also open a gap in a crystal that is really a metal.", "The magnetic orders were compared without spin–orbit coupling, which is strong on W, and can change which is lowest.", "r²SCAN+U can choose the wrong magnetic order, or give one to a crystal that really has none.", "With a U, an order of the d orbitals can distort a crystal far more than it really does."], "caution": "Some of these results are doubtful; see the notes after them.", "values": {"gap_slope_with_pressure_meV_per_GPa": 1.8, "gap_slope_with_log_volume_eV": -0.35, "least_direct_gap_slope_with_log_volume_eV": -0.37, "log_moment_slope_with_log_volume": 0.23, "hydrostatic_bulk_modulus_GPa": 195}, "structure": {"cell": {"a": 5.072, "b": 5.123, "c": 5.424, "alpha": 62.14, "beta": 62.71, "gamma": 60.4}, "sites": [["Mg", "1a", 0, 0, 0], ["Mg", "1a", 0.4967, 0.5067, 0.5056], ["Cr", "1a", 0.7886, 0.8001, 0.623], ["W", "1a", 0.2874, 0.3006, 0.1241], ["O", "1a", 0.0689, 0.4156, 0.8451], ["O", "1a", 0.1731, 0.9177, 0.3384], ["O", "1a", 0.4036, 0.6849, 0.8377], ["O", "1a", 0.5516, 0.1864, 0.3415], ["O", "1a", 0.6727, 0.0846, 0.8344], ["O", "1a", 0.9048, 0.5843, 0.333]], "relaxed_in": "r²SCAN+U (U = 1 eV on Cr and 3 eV on W)", "starting_structure": "a calculated one from the Materials Project"}, "ground_state": {"method": "r²SCAN+U", "program": "dft", "energy_above_hull_meV_per_atom": 82, "band_gap_eV": 1.32, "band_gap_with_spin_orbit_eV": 1.29, "magnetic_order": "antiferromagnetic"}, "notes_on_the_results": {"notes": ["With 2% less and more volume (steps of 0.02 in ln V), and the shape and atoms relaxed, in the same magnetic order, the pressure changes by +4.08 and −3.74 GPa, which is a bulk modulus of 195 GPa. Each 1% of volume changes a by 0.32%, b by 0.32% and c by 0.34%, and the angles too.", "The r²SCAN+U gap changes by +6 meV when squeezed and by −8 meV when stretched, so dE/d ln V is −0.35 eV and dE/dP is 1.8 meV per GPa.", "The least direct gap changes by +7 meV when squeezed and by −8 meV when stretched, so its dE/d ln V is −0.37 eV and its dE/dP is 1.9 meV per GPa.", "The integral of the spin density's size, which is 0.41 μB per atom, changes by −0.45% when squeezed and by +0.47% when stretched, so d ln m/d ln V is 0.23.", "A slope of under 1 eV in the volume is within the method's error, so even its sign is unsure.", "The remaining notes are on the crystal's structure and ground state.", "The crystal's relaxation began in space group R3 with 10 atoms in the primitive cell, and didn't keep that symmetry.", "Learned potentials relaxed some other structures of this formula and put them higher, and DFT didn't calculate them, so one may still be lower.", "The lowest calculated mixture of competing phases rests on the fitted energy of W, with which that metal's compounds are usually off by 0.1 eV for each of its atoms, and seldom by over 0.3. Alloys and other metal-rich compounds of W are left out in r²SCAN+U, and one of them might lower the mixture."]}, "run_times": {"this_property": ["r²SCAN+U relaxation in a fixed cell, 9 runs (20 atoms, 192 k-points, spin-polarised): from 47 s (2 steps) to 2.0 min (6 steps) on 16 vCPUs, summing to 13 min.", "r²SCAN+U single point with band energies, 3 runs (20 atoms, 192 k-points, bands at 88 k-points, spin-polarised): 25 to 46 s each on 16 vCPUs (AMD EPYC), summing to 1.8 min.", "Together these used 4.0 vCPU-hours."]}}